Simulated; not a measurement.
{"series": "B in place of Ge at the dislocations of Ge", "what_changes": "the dislocation", "about": "These values are gathered from the members' own records, and the series may have further members that aren't given here. A pair of members is compared in the methods that have both. The methods disagree on it if two put it in opposite orders, each by more than any stated margin, and it's otherwise too close to tell if one is within that margin. Signs are counted likewise. A percentage is null where the mean size is within the margin. Agreement between methods doesn't show that they're right.", "quantities": [{"quantity": "the binding energy at the best place found, with the Fermi level at mid-gap unless a note says otherwise, in eV (positive for attraction)", "methods_and_checks": ["Plane-wave PAW DFT, on periodic arrays of dislocations 1 to 4 nm apart. r²SCAN relaxed the structures, and the other methods are single points. This kind of calculation missed its small check against measurements. In Si, r²SCAN binds neutral O 44% and neutral B 90% more strongly than measured, and neutral Au 53% more weakly, though measurements average over sites. A weaker check of sites, mostly against images of nitride alloys, passed with 9 of 10: in eight cases in GaN, AlN and diamond (four from one experiment) r²SCAN puts the solute on the observed side of the core, as its size alone would, and in GaN it picks the dislocation that gathers more Al, but not the one that gathers more Mg. Binding energies in other hosts, and the charge levels, are unchecked."], "members": [{"member": "30° Shockley partial", "note": "Its charge is −1 at the core and −1 in the perfect crystal. Its record lists doubts.", "r²SCAN": 0.24, "HSE06": 0.25, "dielectric-dependent r²SCAN hybrid": 0.25}, {"member": "90° Shockley partial (double period)", "note": "Its charge is −1 at the core and −1 in the perfect crystal. Its record lists doubts.", "r²SCAN": 0.36, "HSE06": 0.38, "dielectric-dependent r²SCAN hybrid": 0.37}, {"member": "90° Shockley partial (single period)", "note": "Its charge is −1 at the core and −1 in the perfect crystal. Its record lists doubts.", "r²SCAN": 0.4, "HSE06": 0.41, "dielectric-dependent r²SCAN hybrid": 0.41}, {"member": "Lomer edge dislocation", "note": "Its charge is −1 at the core and −1 in the perfect crystal. Its Fermi level is 12% of the way up the gap. In r²SCAN the clean cell would itself take up charge at that Fermi level, so the neutral line isn't the true reference there. Its record lists other doubts.", "r²SCAN": 0.74, "HSE06": 0.76, "dielectric-dependent r²SCAN hybrid": 0.76}, {"member": "perfect screw dislocation (glide set)", "note": "Its charge is −1 at the core and −1 in the perfect crystal. Its Fermi level is 48% of the way up the gap. In r²SCAN the clean cell would itself take up charge at that Fermi level, so the neutral line isn't the true reference there. Its record lists other doubts.", "r²SCAN": 0.07, "HSE06": 0.07, "dielectric-dependent r²SCAN hybrid": 0.07}], "agreement": {"margin": 0.03, "all methods": {"on_each_member's_sign": {"agree": 5, "disagree": 0}, "on_each_pair's_order": {"agree": 9, "disagree": 0, "too_close_to_tell": 1}}, "HSE06 against r²SCAN": {"on_each_member's_sign": {"agree": 5, "disagree": 0}, "on_each_pair's_order": {"agree": 9, "disagree": 0, "too_close_to_tell": 1}, "mean_difference": 0.012, "mean_absolute_difference_as_percent_of_the_mean_size": 3.3, "mean_absolute_difference_in_changes_between_members_as_percent_of_their_mean_size": 3.3}, "dielectric-dependent r²SCAN hybrid against r²SCAN": {"on_each_member's_sign": {"agree": 5, "disagree": 0}, "on_each_pair's_order": {"agree": 10, "disagree": 0}, "mean_difference": 0.01, "mean_absolute_difference_as_percent_of_the_mean_size": 2.8, "mean_absolute_difference_in_changes_between_members_as_percent_of_their_mean_size": 2.7}}}]}